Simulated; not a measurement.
{"formula": "MnBr2", "space_group": "P-3m1", "property": "relaxed structure and ground state", "method": {"name": "optB88-vdW", "program": "VASP 6.6.1", "in_general": "The crystal is relaxed with density functional theory in VASP, a plane-wave PAW code, using optB88-vdW, a nonlocal van der Waals functional, with spin. DFT starts from a learned potential's guess (PET-MAD or PET-OMat) where that lies near the starting structure, and from the starting structure too where the guess goes far. A few collinear magnetic orders are tried wherever a moment survives, and the relaxation keeps the starting symmetry unless such an order lowers it. All this is at 0 K, for perfectly ordered crystals, without zero-point energy, spin–orbit coupling or a Hubbard U. VASP gives the energies, forces and stresses, and our own optimiser moves the atoms and the cell, with the stress corrected for the finite cutoff.", "caveats": ["This functional's exchange is a GGA's, which makes a magnetic insulator's gap far too narrow, or closes it. In our test rev-vdW-DF2 gave NiCl₂ 1.0 eV, where HSE06 gave 4.2."]}, "notes": ["This functional's exchange is a GGA's, which makes a magnetic insulator's gap far too narrow, or closes it. In our test rev-vdW-DF2 gave NiCl₂ 1.0 eV, where HSE06 gave 4.2."], "caution": "Some of these results are doubtful; see the notes after them.", "structure": {"cell": {"a": 3.851, "c": 6.218}, "sites": [["Mn", "1a", 0, 0, 0], ["Br", "2d", "1/3", "2/3", 0.2441]], "relaxed_in": "optB88-vdW", "starting_structure": "a calculated one from the Materials Project", "before_relaxation": {"space_group": "P-3m1", "cell": {"a": 3.871, "c": 6.483}, "sites": [["Mn", "1a", 0, 0, 0], ["Br", "2d", "1/3", "2/3", 0.2321]]}}, "values": {"volume_Å3_per_atom": 26.63, "density_g_per_cm3": 4.46, "formation_energy_eV_per_atom": -0.827, "band_gap_eV": 1.91, "least_direct_gap_eV": 1.93, "magnetic_order": "antiferromagnetic", "net_spin_moment_μB_per_formula_unit": 0.0, "largest_atomic_spin_moment_μB": 4.38}, "notes_on_the_results": {"notes": ["Relaxed MnBr₂: space group P-3m1, 3 atoms in the primitive cell, 26.63 Å³ per atom, 4.46 g/cm³", "Neighbours: Mn has 6 Br at 2.69 Å [MnBr₆ octahedron]. Br has 3 Mn at 2.69 Å. The shortest Mn–Mn distance is 3.85 Å.", "The strongest bonds, judged by their lengths, form layers, and the shortest contact between those is Br–Br at 3.88 Å.", "DFT ends in this structure both from the starting structure and from a learned potential's guess.", "Formation energy: −0.827 eV per atom, from antiferromagnetic γ-Mn (space group I4/mmm, not its usual form) and solid Br₂ (space group Cmce).", "Magnetism: antiferromagnetic, with no net moment. Spins are opposed in 2/3 of the Mn–Mn pairs at 3.85 Å. The moments within atomic spheres, whose radii are about 0.4 of each atom's shortest bond and so grow with it, are Mn ±4.38, Br ±0.03 μB.", "This is the lowest state found from six collinear starts. On the structure relaxed from parallel spins, rougher runs with fewer k-points give the states these energies in meV per Mn, by the share of Mn–Mn pairs that are opposed: this order (2/3 at 3.86 Å, all at 6.23 Å and 1/3 at 6.69 Å), −18.5; 2/3 at 3.86 Å, none at 6.23 Å and 1/3 at 6.69 Å, −18.4; 2/3 at 3.86 Å, none at 6.23 Å and 2/3 at 6.69 Å, −17.2; 2/3 at 3.86 Å, all at 6.23 Å and 2/3 at 6.69 Å, −16.2; parallel, 0. With each relaxed and with the full k-points, this state lies 19.6 meV per Mn below parallel spins. The list leaves out further states, from −3.7 up.", "By our own fit to the orders' energies, the Mn–Mn pairs at 3.86 Å favour opposed spins, yet this order has 1/3 of them parallel. So a non-collinear order, which this search leaves out, is likely to be lower.", "This order shifts atoms by up to 0.02 Å, which is averaged out in the structure above.", "Band gap (optB88-vdW): 1.91 eV, indirect. The least direct gap is 1.93 eV. That is in the zone of the magnetic cell, which is 4 times as large as the crystal's primitive cell and folds its bands."]}, "run_times": {"this_calculation": ["VASP, optB88-vdW single point, 11 runs (spin-polarised, light settings): from 19 s (3 atoms, 75 k-points) to 2.5 min (12 atoms, 48 k-points) on 16 vCPUs, summing to 8.0 min.", "The learned potential PET-OMat, finite-difference Hessian to precondition DFT's relaxation, 6 runs: from 9 s (3 atoms) to 11 s (12 atoms) on 4 vCPUs (Intel Xeon), summing to 59 s.", "VASP, optB88-vdW relaxation, 6 runs (spin-polarised): from 61 s (3 atoms, 48 k-points, 4 steps) to 8.4 min (12 atoms, 72 k-points, 3 steps) on 16 vCPUs, summing to 21 min.", "VASP, optB88-vdW single point with band energies (12 atoms, 72 k-points, bands at 142 k-points, spin-polarised): 12 min on 16 vCPUs (AMD EPYC).", "Together these used 11 vCPU-hours."]}}